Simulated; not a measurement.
{"guest": "O", "face": "Ru(10-10)", "about": "O on the face and between the atoms under it. That bears on whether it gathers at the face of a growing film of Ru, or is buried in it.", "coverage": "7 O atoms in the cell, or 10.1 on each nm². One goes under the face while the others stay on their sites.", "method": "Plane-wave PAW DFT in VASP 6.6.1, with its usual datasets at 450 eV. rev-vdW-DF2 made the structures, from the proposals of the learned potential PET-MAD. RPBE, BEEF-vdW and r²SCAN+rVV10 are single points on those, with all lengths scaled to each one's own lattice. The face is an ideal one, in a small cell with no other defect, and energies are electronic unless they say otherwise. The slab is Ru60, 10.0 Å thick with its lowest 18 atoms held, in a cell of 0.69 nm² by 23.7 Å. Its k-mesh is 3×3 for structures and 4×4 shifted for energies, which are extrapolated from a Gaussian smearing of 0.2 eV, and have a dipole correction. The slab's runs have no spin, and each state was tested for a magnet from one start in rev-vdW-DF2. Against rev-vdW-DF2's, lengths are +0.9% in RPBE, +0.8% in BEEF-vdW, -0.3% in r²SCAN+rVV10. A depth is measured from the surface that a ball of radius 4 Å traces as it rolls over the film's nuclei. An atom is on the face where that is negative, shallow down to 2.15 Å, and deep from there to 4.3 Å.", "search": "PET-MAD relaxed 64 layers on the lone atom's sites, and DFT 3 of them. The layer is the lowest whose atoms all stay apart and on the face. The atom that goes under is PET-MAD's most weakly bound, among those whose removal moves no other by over 0.9 Å, if there are any. PET-MAD relaxed 480 starts of that atom, on the face and under it, and found 89 minima that leave the other atoms on their sites. DFT relaxed the lowest few of each zone, and also started in up to three shallow holes where PET-MAD has no minimum. A zone's state is the lowest that ended there. Any structure in which whole planes of the film had slid was set aside, even if lower, since these values are for the unfaulted film. PET-MAD then tried 96 bands between near minima, and 48 pushes of the atom. A top is the highest saddle that DFT converged on the lowest route that was found between two states, and was followed down on both sides. A route may begin at any site on the face whose depth is less than −0.8 Å, since moves along the face are taken to be easier. A lower state or route may exist, and a hop this near the face needn't have the bulk's barrier.", "known_errors": ["Our check against measurements, mostly quoted ones, had only lone atoms in pure metals, with no halogen and only two on a lattice site. It added the interstitials' zero-point energies. For the deepest H's energy against the enthalpy of solution in the bulk, in 14 cases (H), rev-vdW-DF2 was off by a mean 0.11 eV (24% of their mean size), and by 21% in the changes between them, which met our mark. The first figure is 42% in RPBE, 52% in BEEF-vdW and 23% in r²SCAN+rVV10. For the face's state against the deepest, beside the enthalpy of segregation, in 15 cases (C, S, Si and H), rev-vdW-DF2 was off by a mean 0.29 eV (23% of their mean size), and by 56% in the changes between them, which missed our mark. The first figure is 25% in RPBE, 25% in BEEF-vdW and 30% in r²SCAN+rVV10. Those on a lattice site were off by 0.70 eV (50%) and 0.75 eV (79%), against measurements that we had marked beforehand as weak.", "For the barriers against measured ones, most of which are of diffusion in the bulk and were set beside the inner hop's, in 15 cases (C, H, N and O), rev-vdW-DF2 was off by a mean 0.24 eV (18% of their mean size), and by 34% in the changes between them, which missed our mark. The first figure is 17% in RPBE, 19% in BEEF-vdW and 19% in r²SCAN+rVV10.", "In random samples, the differences between a case's states and tops moved by a mean 0.01 eV (1% of their mean size) and at most 0.10 eV, in 174 cases, with two more k-points each way in rev-vdW-DF2. Lone atoms' formation energies then moved by a mean 0.01 eV (1% of their mean size) and at most 0.14 eV, in 171 cases. The Bader charges' grid wasn't tested.", "Our DFT code, a second code with its own datasets, differed on the energies between states and tops by a mean 0.02 eV (1% of their mean size) and at most 0.14 eV, in 122 cases, and in r²SCAN+rVV10 by a mean 0.02 eV (1% of their mean size) and at most 0.15 eV, in 122 cases. It didn't repeat the formation energies.", "On lattice sites, a larger slab moved those differences in rev-vdW-DF2 by a mean 0.11 eV (13% of their mean size) and at most 0.53 eV, in 18 cases, and the formation energies by a mean 0.09 eV (5% of their mean size) and at most 0.59 eV, in 20 cases.", "Between the atoms, a larger slab moved those differences in rev-vdW-DF2 by a mean 0.08 eV (4% of their mean size) and at most 0.37 eV, in 9 cases, and the formation energies by a mean 0.05 eV (4% of their mean size) and at most 0.20 eV, in 9 cases.", "With three times the starts, on the same potential, 1 of 119 states and 1 of 15 tops were new or over 0.05 eV lower."], "states": {"on the face": {"mean_formation_energy_eV": {"from": "H2O less H2, in the gas", "rev-vdW-DF2": -0.2, "RPBE": 0.21, "BEEF-vdW": 0.01, "r²SCAN+rVV10": -0.19, "range": "0.41 eV, 269% of their mean size", "signs": "differ"}, "in_rev-vdW-DF2": {"depth_Å": -1.59, "height_over_the_clean_face's_outermost_atoms_Å": 1.08, "nearest_neighbours_Å": {"Ru": [1.99, 2.04, 2.06]}, "nearest_other_guest_Å": 2.62, "bader_charge_e": -0.74, "largest_move_of_a_film_atom_Å": 0.2, "strain_energy_of_the_film_without_its_guests_on_the_structures_mesh_eV": 0.95, "wavenumbers_cm-1": "337 407 543", "it_and_its_neighbours_Å": "O 0.00 0.00 1.08; Ru 0.08 0.83 -0.72; Ru -1.18 -1.39 0.16; Ru 1.37 -1.23 0.16; O 2.88 -0.15 1.03; O -2.71 1.77 1.11; O 2.90 4.15 1.11; O -2.69 -2.47 1.03; O 0.19 -2.62 1.08; O 0.09 2.96 1.54"}}, "shallow": {"energy_over_that_on_the_face_eV": {"rev-vdW-DF2": 2.45, "RPBE": 2.49, "BEEF-vdW": 2.39, "r²SCAN+rVV10": 2.42, "range": "0.10 eV, 4% of their mean size", "signs": "agree"}, "in_rev-vdW-DF2": {"depth_Å": 0.19, "height_over_the_clean_face's_outermost_atoms_Å": -0.57, "nearest_neighbours_Å": {"Ru": [1.9, 1.94, 1.96, 1.99], "O": [2.33]}, "nearest_other_guest_Å": 2.33, "bader_charge_e": -0.92, "largest_move_of_a_film_atom_Å": 0.46, "strain_energy_of_the_film_without_its_guests_on_the_structures_mesh_eV": 2.64, "wavenumbers_cm-1": "550 580 657", "it_and_its_neighbours_Å": "O 0.00 0.00 -0.57; Ru 0.06 -1.90 -0.69; Ru -1.53 0.69 0.41; Ru 0.03 0.73 -2.39; Ru 1.53 0.84 0.38; O 0.03 0.88 1.59; O 2.84 -2.48 1.16; O -2.86 -0.58 1.21; O 2.97 1.95 1.18; O -2.82 3.68 1.13; O 0.11 3.83 1.08"}}, "deep": {"energy_over_that_on_the_face_eV": {"rev-vdW-DF2": 3.09, "RPBE": 3.04, "BEEF-vdW": 3.01, "r²SCAN+rVV10": 3.12, "range": "0.11 eV, 4% of their mean size", "signs": "agree"}, "in_rev-vdW-DF2": {"depth_Å": 2.7, "height_over_the_clean_face's_outermost_atoms_Å": -2.97, "nearest_neighbours_Å": {"Ru": [1.9, 1.91, 1.92, 1.92]}, "nearest_other_guest_Å": 4.45, "bader_charge_e": -0.92, "largest_move_of_a_film_atom_Å": 0.35, "strain_energy_of_the_film_without_its_guests_on_the_structures_mesh_eV": 2.81, "wavenumbers_cm-1": "604 625 713", "it_and_its_neighbours_Å": "O 0.00 0.00 -2.97; Ru -0.04 -1.89 -2.98; Ru -1.53 0.72 -2.08; Ru 1.49 0.73 -2.02; Ru -0.03 0.70 -4.76; O 4.04 -2.50 1.15; O -1.50 -0.62 1.18; O -4.01 1.75 1.14; O -1.49 3.76 1.19; O 1.43 3.74 1.21; O 1.33 0.48 1.66"}}}, "barriers": {"rates": "By transition-state theory for one atom, at kT/h over the highest in free energy of the top and the two states, with no tunnelling or count of equivalent paths. Only that atom vibrates, harmonically and as in rev-vdW-DF2, with modes under 50 cm⁻¹ raised to that. At a top it has the two modes across its own motion.", "°C": [200, 300, 400], "from the face to the shallow state": {"route": "PET-MAD's route has 4 saddles, of which DFT tried the highest 3. DFT tried the tops of 3 routes.", "inward": {"barrier_eV": {"rev-vdW-DF2": 2.82, "RPBE": 2.79, "BEEF-vdW": 2.65, "r²SCAN+rVV10": 2.74, "range": "0.17 eV, 6% of their mean size"}, "rev-vdW-DF2_zero_point_change_to_the_top_eV": 0.0, "rev-vdW-DF2_prefactor_at_300_°C_per_s": "5.3e+12", "log10_rate_constant_per_s": {"rev-vdW-DF2": [-17.3, -12.1, -8.4], "RPBE": [-17.0, -11.8, -8.2], "BEEF-vdW": [-15.5, -10.5, -7.1], "r²SCAN+rVV10": [-16.5, -11.4, -7.8], "range": [1.8, 1.6, 1.3]}}, "outward": {"no_single_barrier_or_rate": "On PET-MAD the route passes a minimum 2.6 eV under this state, at a depth of -1.6 Å, from which it has to climb 0.7 eV. If it is that deep, it would hold the atom, and the top's height wouldn't give the time that this way takes.", "top_over_this_state_eV": {"rev-vdW-DF2": 0.37, "RPBE": 0.31, "BEEF-vdW": 0.26, "r²SCAN+rVV10": 0.32, "range": "0.11 eV, 35% of their mean size"}}, "top_in_rev-vdW-DF2": {"depth_Å": -0.41, "height_over_the_clean_face's_outermost_atoms_Å": 0.13, "nearest_neighbours_Å": {"Ru": [1.89, 1.94, 1.97], "O": [2.33]}, "nearest_other_guest_Å": 2.33, "bader_charge_e": -0.88, "largest_move_of_a_film_atom_Å": 1.14, "strain_energy_of_the_film_without_its_guests_on_the_structures_mesh_eV": 3.61, "wavenumbers_cm-1": "529 713", "it_and_its_neighbours_Å": "O 0.00 0.00 0.13; Ru 0.19 -1.67 -0.74; Ru -1.22 1.24 0.98; Ru 1.72 0.93 0.38; O 0.42 1.55 1.82; O 3.00 -2.41 1.11; O -2.44 -0.31 1.02; O 3.18 2.04 1.13; O -2.55 3.71 1.10; O 0.26 4.08 1.05"}, "minima_on_its_two_sides_in_rev-vdW-DF2": {"outer": {"is": "with a further guest on another site", "depth_Å": -1.59, "eV_against_the_top_on_the_structures_mesh": -2.81}, "inner": {"is": "shallow", "depth_Å": 0.06, "eV_against_the_top_on_the_structures_mesh": -0.14}}}, "from the shallow state to the deep state": {"route": "PET-MAD's route has 6 saddles, of which DFT tried the highest 1. DFT tried the tops of 3 routes.", "inward": {"barrier_eV": {"rev-vdW-DF2": 2.03, "RPBE": 1.96, "BEEF-vdW": 1.92, "r²SCAN+rVV10": 2.13, "range": "0.21 eV, 10% of their mean size"}, "rev-vdW-DF2_zero_point_change_to_the_top_eV": -0.03, "rev-vdW-DF2_prefactor_at_300_°C_per_s": "9.2e+12", "log10_rate_constant_per_s": {"rev-vdW-DF2": [-8.3, -4.6, -1.9], "RPBE": [-7.7, -4.0, -1.5], "BEEF-vdW": [-7.2, -3.6, -1.1], "r²SCAN+rVV10": [-9.4, -5.4, -2.7], "range": [2.2, 1.8, 1.6]}}, "outward": {"no_single_barrier_or_rate": "In rev-vdW-DF2 on the structures' mesh, the route passes a minimum 0.32 eV under this state, at a depth of 2.7 Å, from which it has to climb 1.75 eV. That minimum would hold the atom, and the top's height wouldn't give the time that this way takes.", "top_over_this_state_eV": {"rev-vdW-DF2": 1.38, "RPBE": 1.41, "BEEF-vdW": 1.3, "r²SCAN+rVV10": 1.43, "range": "0.13 eV, 9% of their mean size"}}, "top_in_rev-vdW-DF2": {"depth_Å": 1.8, "height_over_the_clean_face's_outermost_atoms_Å": -2.1, "nearest_neighbours_Å": {"Ru": [1.84, 1.88, 1.99, 2.13]}, "nearest_other_guest_Å": 3.48, "bader_charge_e": -0.91, "largest_move_of_a_film_atom_Å": 0.65, "strain_energy_of_the_film_without_its_guests_on_the_structures_mesh_eV": 3.62, "wavenumbers_cm-1": "470 806", "it_and_its_neighbours_Å": "O 0.00 0.00 -2.10; Ru 1.41 1.16 -1.88; Ru -0.47 -1.50 -3.14; Ru -1.76 0.92 -2.19; Ru 0.90 -1.23 -0.62; O 3.67 -2.22 1.12; O -1.97 -0.36 1.20; O 3.71 2.08 1.14; O -1.87 4.00 1.13; O 1.04 4.11 1.27; O 1.01 -0.26 1.21"}, "minima_on_its_two_sides_in_rev-vdW-DF2": {"outer": {"is": "shallow", "depth_Å": 1.24, "eV_against_the_top_on_the_structures_mesh": -0.81}, "inner": {"is": "with a further guest on another site", "depth_Å": 2.69, "eV_against_the_top_on_the_structures_mesh": -1.75}}}}, "doubts": ["Some of these results are doubtful; see the notes after them."], "notes_on_the_results": {"doubts": ["The deep state isn't the lowest that was found. A structure with a further guest on another site lies 0.32 eV lower, in rev-vdW-DF2 on the structures' mesh, and such structures weren't sought for themselves.", "The top before the shallow state may be too high, as another route couldn't be settled in DFT. Its proposed saddle didn't converge."]}, "run_times": ["rev-vdW-DF2 single points on a crystal at several volumes in VASP (2 atoms): 370 s on 16 vCPUs (AMD EPYC).", "RPBE single points on a crystal at several volumes in VASP (2 atoms): 45 s on 16 vCPUs (AMD EPYC).", "BEEF-vdW single points on a crystal at several volumes in VASP (2 atoms): 384 s on 16 vCPUs (AMD EPYC).", "r²SCAN+rVV10 single points on a crystal at several volumes in VASP (2 atoms): 132 s on 16 vCPUs (AMD EPYC).", "a search with the learned potential PET-MAD, 9 runs (60 to 67 atoms): 26 to 3,763 s each on 16 vCPUs (AMD EPYC, Intel Xeon).", "rev-vdW-DF2 relaxation of a slab in VASP, with the learned potential PET-MAD choosing the steps, 22 runs (60 to 67 atoms): 785 to 8,896 s each on 16 vCPUs (AMD EPYC, Intel Xeon).", "rev-vdW-DF2 single point on a slab in VASP, with Bader's charges by critic2, 9 runs (60 to 67 atoms): 1,018 to 1,586 s each on 16 vCPUs (AMD EPYC, Intel Xeon).", "RPBE, BEEF-vdW and r²SCAN+rVV10 single points on a slab in VASP, 6 runs (60 to 67 atoms): 2,669 to 5,644 s each on 16 vCPUs (AMD EPYC, Intel Xeon).", "rev-vdW-DF2 test for spin in VASP (60 atoms): 1,815 s on 16 vCPUs (AMD EPYC).", "rev-vdW-DF2 test for spin, force constants of a guest, and single point without it in VASP, 6 runs (67 atoms): 4,074 to 6,548 s each on 16 vCPUs (AMD EPYC, Intel Xeon).", "rev-vdW-DF2 search for a saddle in VASP, with the learned potential PET-MAD choosing the steps, 8 runs (67 atoms): 1,850 to 6,152 s each on 16 vCPUs (AMD EPYC, Intel Xeon).", "rev-vdW-DF2 band between two minima in VASP, with the learned potential PET-MAD choosing the steps (67 atoms): 2,294 s on 32 vCPUs (AMD EPYC).", "rev-vdW-DF2 relaxations from a saddle's two sides in VASP, with the learned potential PET-MAD choosing the steps, 2 runs (67 atoms): 5,879 to 9,613 s each on 16 vCPUs (AMD EPYC, Intel Xeon).", "rev-vdW-DF2 relaxation of a molecule, and its single points in four functionals, in VASP, 2 runs (2 to 3 atoms): 132 to 209 s each on 16 vCPUs (AMD EPYC)."]}